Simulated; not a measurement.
{"formula": "TlCu2S2", "space_group": "I4/mmm", "property": "surface energy and work function", "of": {"face": "(1 0 1)", "termination": "half a plane of Tl, with Cu at 0.91 Å beneath it as cut"}, "method": {"name": "r²SCAN on a slab", "program": "dft", "known_error": "In our r²SCAN tests, work functions were 0.2 eV too low on average and up to 0.7 (37 faces of 16 crystals), and five elements' mean surface energies within 21% of measurement; compounds' are untested."}, "notes": ["The surface stress is rough: in our test on one face of a metal, it went from 0.8 to 1.9 N/m with the mesh and the thickness.", "The cut leaves half of one plane on each side, and a face that ends in a whole plane can have very different values.", "The cut breaks 15.1 Tl–S (3.34 Å), 7.5 Cu–Cu (2.66 Å), 7.5 Cu–S (2.33 Å) and 7.5 Tl–Tl (3.76 Å) bonds per nm², for the two new faces together.", "The slab is bare and stoichiometric. A learned potential (PET-OMat) chose its cut and starting positions, from which r²SCAN relaxed it. A reconstruction may have been missed, and no other thickness was tried.", "The values leave out spin–orbit coupling."], "caution": "Some of these results are doubtful; see the notes after them.", "values": {"surface_energy_J_per_m2": 0.38, "work_function_eV": 4.48, "tensile_surface_stress_averaged_over_directions_N_per_m": -0.1, "outer_atoms_move_out_from_slab_middle_A": {"Tl": -0.2}}, "structure": {"cell": {"a": 3.759, "c": 13.615}, "sites": [["Tl", "2a", 0, 0, 0], ["Cu", "4d", 0, 0.5, 0.25], ["S", "4e", 0, 0, 0.3517]], "relaxed_in": "r²SCAN", "starting_structure": "a measured one from the Crystallography Open Database", "slab": {"atoms": 40, "thickness_A": 14.5, "surface_cell": {"a": 7.31, "b": 7.52, "gamma": 75.1}}}, "ground_state": {"method": "r²SCAN", "program": "dft", "energy_above_hull_meV_per_atom": 0, "magnetic_order": "none"}, "notes_on_the_results": {"notes": ["The atoms of so soft a crystal can stay where the learned potential left them, with forces under the limit, so the outer atoms' moves are unsure.", "Another cut of this face gives 0.42 J/m²."]}, "run_times": {"this_property": ["The learned potential PET-OMat, first guess at the structure, which DFT may not use (5 atoms): 8 s on 4 vCPUs (Intel Xeon).", "The learned potential PET-OMat, screening and relaxations of candidate slabs, 3 runs (at most 112 atoms): from 38 s (1 face) to 2.1 min (12 faces) on 16 vCPUs, summing to 3.7 min.", "r²SCAN relaxation in a fixed cell, 4 runs (cell with vacuum): from 13 s (20 atoms, 49 k-points, 3 steps) to 56 s (40 atoms, 25 k-points, 5 steps) on 16 vCPUs (AMD EPYC), summing to 2.1 min.", "r²SCAN single point, 6 runs: from 15 s (20 atoms, 121 k-points, cell with vacuum) to 60 s (40 atoms, 64 k-points, cell with vacuum) on 16 vCPUs (AMD EPYC), summing to 3.2 min.", "r²SCAN single point, 2 runs (5 atoms): 66 s (2,160 k-points) and 78 s (2,070 k-points) on 4 vCPUs (Intel Xeon).", "Together these used 2.6 vCPU-hours.", "These runs were for 4 cuts of its faces together."]}}